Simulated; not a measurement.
{"reaction": "ScCp2(OSiMe3) → ScCp2 + OSiMe3", "what": "Loss of OSiMe3 from bis(cyclopentadienyl)(trimethylsiloxo)scandium as a radical, in the gas", "ligands": {"Cp": "cyclopentadienyl", "OSiMe3": "trimethylsiloxo"}, "about": "Each species is calculated as one uncharged molecule in vacuum, in its lowest form found, whatever its form in a real solid, liquid or vapour. Molecules are chosen to fill series, and some have never been made.", "series": ["Loss of OSiMe3 from MCp2(OSiMe3) as a radical, in the gas", "Loss of X from ScCp2X as a radical, in the gas", "Loss of OSiMe3 from Sc(OSiMe3)Z2 as a radical, in the gas"], "method": {"program": "The DFT code, in Gaussian basis sets, with all electrons and scalar relativity (X2C).", "structures": "Shapes, conformers and spins were searched with the learned potential OrbMol-v2. The lowest few of each spin were then relaxed in PBE0-D3(BJ), which also gave the harmonic vibrations. That used x2c-TZVPPall on C and H, and the energies' basis on other atoms.", "energies": "Single points on those structures, each with a search for lower electronic states, in x2c-TZVPPall (quadruple zeta from K on) with added diffuse functions, and with no counterpoise correction. Open shells are unrestricted, and so is a singlet where that lowers it. Each species has the spin that is lowest in ωB97M-V, which is the main method. ωB97M(2) is a double hybrid. Its second-order term can fail badly for a partly filled d shell, above all in the first row.", "CCSD(T)": "On restricted Hartree–Fock orbitals, in x2c-TZVPPall, plus MP2's change on going to x2c-QZVPPall with added diffuse functions. Hf to Hg instead have cc-pwCVTZ-PP and cc-pwCVQZ-PP, with core potentials. The valence is correlated, with any shells just under it, and the rest is frozen. It isn't extrapolated to a complete basis.", "thermal_terms": "An ideal gas at 1 bar, of rigid rotors with PBE0-D3(BJ)'s unscaled harmonic vibrations. The entropy of modes under about 100 cm⁻¹ is damped by Grimme's formula. Only one conformer counts, so entropies and free energies of floppy molecules are rough. All the methods share these terms, and the spin–orbit shift.", "charges_and_bond_orders": "Intrinsic charges and spin populations come from the DFT code's own form of intrinsic atomic orbitals, and bond orders are Wiberg–Mayer indices in similar orbitals.", "spin_orbit_coupling": "Only degenerate radicals' first-order lowering is counted, from their PBE0 orbitals, or for a free atom from the DFT code's built-in PBE atom."}, "check_against_measurements": "This reaction counts as unchecked, as the check had too few cases like it. On 30 measured transition metals' bond enthalpies (nearly all to F, Cl or methyl, and none of them to Zr or Hf), ωB97M-V is off by a mean of 18 kJ/mol (4.8%), and passes the marks that were set beforehand.", "check_of_the_search": "Of 139 random reactions that were searched again, with 2.5 times the effort and other random starts, 0 of 263 species and 2 of 32 saddles came out over 4 kJ/mol lower. The largest fall in a barrier was 41 kJ/mol (13%). The reaction enthalpies moved by a mean of 0.1 kJ/mol (0.04%). That leaves out 1 whose repeat hadn't ended.", "doubts": ["Some of these results are doubtful; see the notes after them."], "products_less_reactants": {"enthalpy_at_298_K_kJ_per_mol": {"ωB97M-V": 510.8, "PBE0-D3(BJ)": 497.1, "r²SCAN-D4": 502.2, "ωB97M(2)": 531.2, "CCSD(T)": 540.7}, "agreement": "The 5 values agree on its sign. They span 44 kJ/mol, or 9% of ωB97M-V's.", "its_parts_kJ_per_mol": {"ωB97M-V electronic energy": 523.3, "spin–orbit shift": -1.3, "PBE0-D3(BJ) zero-point energy": -13.6, "heating to 298 K": 2.4}, "PBE0-D3(BJ)_entropy_at_298_K_J_per_mol_K": 195, "ωB97M-V_Gibbs_energy_at_1_bar_kJ_per_mol": {"298 K": 453, "500 K": 412, "700 K": 372}, "D3(BJ)_dispersion's_part_of_PBE0's_value_kJ_per_mol": 24.1}, "the_broken_bond_in_PBE0-D3(BJ)": {"ligand": "OSiMe3", "distances_Å": {"Sc–O": 1.903}, "bond_order": 0.85, "relaxed_force_constant_N_per_m": 280, "ligand's_intrinsic_charge_e": -0.48, "ligand's_Bader_charge_e": -0.71, "electronic_energy_to_part_the_unrelaxed_fragments_kJ_per_mol": 540, "their_relaxation_afterwards_kJ_per_mol": {"the rest": -22, "the ligand": -8}}, "ceilings_on_the_rate": {"method": "A rough ceiling, as no path was searched: the equilibrium constant, times the rate at which the two products would rejoin if every collision of hard spheres 5 Å across did so, and at most kT/h. A barrier to rejoining, a change of spin or the need to line up makes the real rate lower, perhaps by powers of ten. It's the forward rate alone, in the high-pressure limit, so a small molecule at a reactor's pressure can be far slower, and a surface far faster. The rates aren't checked against measurements, and an error of 10 kJ/mol changes one 8-fold at 300 °C. The methods share their entropies, whose error can be tenfold too, and isn't in the spread.", "200 °C": {"log10_of_the_rate_per_s": {"ωB97M-V": -36.4, "PBE0-D3(BJ)": -34.9, "r²SCAN-D4": -35.4, "ωB97M(2)": -38.6, "CCSD(T)": -39.7}, "spread_across_methods_in_powers_of_ten": 4.8, "in_ωB97M-V": {"set_by": "the products' parting", "ΔH_kJ_per_mol": 510, "log10_of_the_prefactor_of_exp(−ΔH/RT)_per_s": 19.9}}, "300 °C": {"log10_of_the_rate_per_s": {"ωB97M-V": -26.5, "PBE0-D3(BJ)": -25.3, "r²SCAN-D4": -25.8, "ωB97M(2)": -28.4, "CCSD(T)": -29.3}, "spread_across_methods_in_powers_of_ten": 4.0, "in_ωB97M-V": {"set_by": "the products' parting", "ΔH_kJ_per_mol": 509, "log10_of_the_prefactor_of_exp(−ΔH/RT)_per_s": 19.8}}, "400 °C": {"log10_of_the_rate_per_s": {"ωB97M-V": -19.6, "PBE0-D3(BJ)": -18.6, "r²SCAN-D4": -19.0, "ωB97M(2)": -21.2, "CCSD(T)": -21.9}, "spread_across_methods_in_powers_of_ten": 3.4, "in_ωB97M-V": {"set_by": "the products' parting", "ΔH_kJ_per_mol": 508, "log10_of_the_prefactor_of_exp(−ΔH/RT)_per_s": 19.8}}}, "species": [{"species": "ScCp2(OSiMe3)", "name": "bis(cyclopentadienyl)(trimethylsiloxo)scandium", "formula": "C13H19OScSi", "spin": "singlet", "starts_relaxed": {"by the learned potential": 32, "by DFT, until clearly higher": 2}, "in_PBE0-D3(BJ)": {"bonds_to_the_centre": [{"ligand": "Cp", "count": 2, "binds": "by 5 of its 5 possible donor atoms", "distances_Å": {"Sc–C": [2.47, 2.476, 2.48, 2.484, 2.49]}, "sum_of_those_bonds'_orders": 0.99, "ligand's_intrinsic_charge_e": -0.44}, {"ligand": "OSiMe3", "count": 1, "distances_Å": {"Sc–O": 1.903}, "bond_order": 0.85, "relaxed_force_constant_N_per_m": 280, "ligand's_intrinsic_charge_e": -0.48}], "angles_degrees": {"Cp–Sc–Cp": [134], "Cp–Sc–O": [113]}, "centre's_charge_e": {"intrinsic": 1.36, "Bader": 1.92}, "dipole_moment_D": 1.05, "highest_filled_level_eV": -6.25, "orbital_gap_eV": 4.86, "zero_point_energy_kJ_per_mol": 744.0, "entropy_at_298_K_J_per_mol_K": 594, "strongest_harmonic_infrared_bands_[cm⁻¹,km/mol]": [[804, 389], [850, 164], [1005, 947], [1268, 140], [3125, 92]], "atoms_Å": "Sc 0.000 0.000 0.000; C 1.067 1.859 1.239; C 0.975 2.282 -0.102; C -0.389 2.402 -0.424; C -1.143 2.077 0.728; C -0.242 1.748 1.756; H 1.982 1.671 1.782; H 1.800 2.421 -0.781; H -0.788 2.694 -1.385; H -2.220 2.085 0.805; H -0.504 1.451 2.760; C -1.011 -2.220 -0.435; C -2.040 -1.402 0.084; C -1.725 -1.104 1.424; C -0.489 -1.707 1.725; C -0.052 -2.404 0.574; H -0.951 -2.603 -1.443; H -2.926 -1.083 -0.446; H -2.316 -0.499 2.094; H 0.024 -1.662 2.674; H 0.868 -2.961 0.477; C 0.977 -0.979 -4.260; Si 2.025 -0.942 -2.707; C 3.527 0.141 -2.994; C 2.591 -2.684 -2.304; O 1.146 -0.346 -1.478; H 1.537 -1.371 -5.113; H 0.096 -1.610 -4.121; H 0.632 0.025 -4.519; H 3.227 1.161 -3.244; H 4.144 -0.237 -3.813; H 4.150 0.185 -2.098; H 3.197 -3.103 -3.111; H 3.195 -2.696 -1.393; H 1.738 -3.348 -2.149"}}, {"species": "ScCp2", "name": "bis(cyclopentadienyl)scandium", "formula": "C10H10Sc", "spin": "doublet", "⟨S²⟩_in_ωB97M-V": 0.751, "starts_relaxed": {"by the learned potential": 32, "by DFT, until clearly higher": 2}, "in_PBE0-D3(BJ)": {"bonds_to_the_centre": [{"ligand": "Cp", "count": 2, "binds": "by 5 of its 5 possible donor atoms", "distances_Å": {"Sc–C": [2.399, 2.401, 2.453, 2.457, 2.49]}, "sum_of_those_bonds'_orders": 1.05, "ligand's_intrinsic_charge_e": -0.58}], "angles_degrees": {"Cp–Sc–Cp": [179]}, "centre's_charge_e": {"intrinsic": 1.16, "Bader": 1.52}, "centre's_intrinsic_spin_population": 0.86, "dipole_moment_D": 0.36, "highest_filled_level_eV": -3.63, "orbital_gap_eV": 2.68, "zero_point_energy_kJ_per_mol": 435.0, "entropy_at_298_K_J_per_mol_K": 422, "strongest_harmonic_infrared_bands_[cm⁻¹,km/mol]": [[394, 21], [748, 80], [790, 176], [1004, 65], [1029, 53]], "atoms_Å": "Sc 0.000 0.000 0.000; C -1.691 0.811 1.496; C -2.271 -0.244 0.739; C -1.635 -1.451 1.122; C -0.672 -1.145 2.106; C -0.701 0.245 2.338; H -1.988 1.849 1.474; H -3.087 -0.151 0.038; H -1.858 -2.436 0.740; H -0.018 -1.855 2.593; H -0.088 0.781 3.047; C 0.988 1.532 -1.558; C 2.082 0.999 -0.831; C 2.183 -0.373 -1.136; C 1.160 -0.701 -2.049; C 0.415 0.475 -2.316; H 0.682 2.568 -1.576; H 2.735 1.550 -0.170; H 2.915 -1.058 -0.733; H 0.986 -1.676 -2.480; H -0.405 0.562 -3.012"}}, {"species": "OSiMe3", "name": "trimethylsiloxyl radical", "formula": "C3H9OSi", "smiles": "C[Si](C)(C)[O]", "spin": "doublet", "⟨S²⟩_in_ωB97M-V": 0.754}], "notes_on_the_results": {"doubts": ["ωB97M-V's reaction energy is 30 kJ/mol below CCSD(T)'s 553 (both electronic), so the main value is unsure."]}, "run_times": ["search over shapes, conformers and spins, with the learned potential OrbMol-v2, 3 runs (14 to 35 atoms): 21 to 344 s each on 4 vCPUs (AMD EPYC).", "PBE0-D3(BJ) relaxations and vibrations, in the DFT code (35 atoms): 700 s on 16 vCPUs (AMD EPYC).", "single points in four functionals, with PBE0's charges and bond orders, in the DFT code (35 atoms): 320 s on 16 vCPUs (AMD EPYC).", "PBE0-D3(BJ) relaxations and vibrations, in the DFT code (21 atoms): 555 s on 8 vCPUs (AMD EPYC).", "single points in four functionals, with PBE0's charges and bond orders, in the DFT code (21 atoms): 391 s on 8 vCPUs (AMD EPYC).", "PBE0-D3(BJ) relaxations and vibrations, in the DFT code (14 atoms): 65 s on 4 vCPUs (AMD EPYC).", "single points in four functionals, with PBE0's charges and bond orders, in the DFT code (14 atoms): 90 s on 4 vCPUs (AMD EPYC).", "CCSD(T) in a triple-zeta basis, and MP2 in a quadruple-zeta one, in the DFT code, 2 runs (21 to 35 atoms): 89 to 139 s each on one H200.", "CCSD(T) in a triple-zeta basis, and MP2 in a quadruple-zeta one, in the DFT code (14 atoms): 172 s on 16 vCPUs (AMD EPYC).", "PBE0-D3(BJ) single points of the two unrelaxed fragments, in the DFT code (21 atoms): 27 s on 16 vCPUs (AMD EPYC)."]}